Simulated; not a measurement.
{"series": "Binding of Cl⁻, to give M(III) with 6 × chloride, at a net charge of −3", "what_changes": "the element M", "about": "These values are gathered from the members' own records, and the series may have further members that aren't given here. A pair of members is compared in the methods that have both. The methods disagree on it if two put it in opposite orders, each by more than any stated margin, and it's otherwise too close to tell if one is within that margin. Signs are counted likewise. A percentage is null where the mean size is within the margin. Agreement between methods doesn't show that they're right.", "quantities": [{"quantity": "log₁₀ K of binding, with 12 outer waters", "methods_and_checks": ["Single points in def2-TZVPD and SMD water, with any CCSD(T) in a local approximation (DLPNO) and near its basis limit, on B3LYP-D4's structures and vibrations of the lowest forms that a learned potential proposed, at 25 °C. Any CCSD(T) has ωB97M-V's outer waters. All methods share their arrangements, which scatter by about 6 kJ/mol a solute, so small differences between members may be chance. Against 553 binding constants that were measured, or follow from measured constants, ωB97M-V's values with 12 outer waters were 2.5 powers of ten off on average (50% of their mean size), with a mean error of +1.8. The other methods' average misses were: PBE0-D3(BJ) 3.3, r²SCAN-D4 2.9, CCSD(T) 2.5 (on 131). Between like-charged cases that differ only in the ion or the ligand, the 2741 changes were off by 67% of their measured mean size, and 92% of the 1754 of a power of ten or more had the right sign. Within one oxidation state, the 2708 changes were off by 67% of their measured mean size, and 92% of the 1736 of a power of ten or more had the right sign. The check of ωB97M-V, whose marks were 2 powers of ten, 50% and 85%, was missed."], "members": [{"member": "Cr", "note": "[CrCl₅(H₂O)]²⁻ + Cl⁻ ⇌ [CrCl₆]³⁻ + H₂O.", "ωB97M-V": -7.0, "PBE0-D3(BJ)": -6.5, "r²SCAN-D4": -8.0}, {"member": "Fe", "note": "[FeCl₅(H₂O)]²⁻ + Cl⁻ ⇌ [FeCl₆]³⁻ + H₂O.", "ωB97M-V": -6.0, "PBE0-D3(BJ)": -5.2, "r²SCAN-D4": -6.5}, {"member": "Co", "note": "[CoCl₅(H₂O)]²⁻ + Cl⁻ ⇌ [CoCl₆]³⁻ + H₂O. For a cluster of [CoCl₅(H₂O)]²⁻: Its closed shell is unstable: letting the spins polarise lowers PBE0's energy by 0.02 eV in a small basis, but the energies are the closed shell's. For a cluster of [CoCl₆]³⁻: Its closed shell is unstable: letting the spins polarise lowers PBE0's energy by 0.03 eV in a small basis, but the energies are the closed shell's. Its record lists a doubt.", "ωB97M-V": -7.3, "PBE0-D3(BJ)": -6.9, "r²SCAN-D4": -8.5}, {"member": "Ga", "note": "[GaCl₅]²⁻ + Cl⁻ ⇌ [GaCl₆]³⁻. Its record lists a doubt.", "ωB97M-V": -9.3, "PBE0-D3(BJ)": -10.2, "r²SCAN-D4": -9.6}, {"member": "Rh", "note": "[RhCl₅(H₂O)]²⁻ + Cl⁻ ⇌ [RhCl₆]³⁻ + H₂O.", "ωB97M-V": -5.0, "PBE0-D3(BJ)": -5.5, "r²SCAN-D4": -6.1}, {"member": "In", "note": "[InCl₅(H₂O)]²⁻ + Cl⁻ ⇌ [InCl₆]³⁻ + H₂O.", "ωB97M-V": -3.9, "PBE0-D3(BJ)": -4.8, "r²SCAN-D4": -5.6}, {"member": "Ir", "note": "[IrCl₅(H₂O)]²⁻ + Cl⁻ ⇌ [IrCl₆]³⁻ + H₂O.", "ωB97M-V": -6.7, "PBE0-D3(BJ)": -6.4, "r²SCAN-D4": -7.5}], "agreement": {"margin": 0.5, "all methods": {"on_each_member's_sign": {"agree": 7, "disagree": 0}, "on_each_pair's_order": {"agree": 15, "disagree": 0, "too_close_to_tell": 6}}, "PBE0-D3(BJ) against ωB97M-V": {"on_each_member's_sign": {"agree": 7, "disagree": 0}, "on_each_pair's_order": {"agree": 16, "disagree": 0, "too_close_to_tell": 5}, "mean_difference": -0.0429, "mean_absolute_difference_as_percent_of_the_mean_size": 9.5, "mean_absolute_difference_in_changes_between_members_as_percent_of_their_mean_size": 40.4}, "r²SCAN-D4 against ωB97M-V": {"on_each_member's_sign": {"agree": 7, "disagree": 0}, "on_each_pair's_order": {"agree": 17, "disagree": 0, "too_close_to_tell": 4}, "mean_difference": -0.943, "mean_absolute_difference_as_percent_of_the_mean_size": 14.6, "mean_absolute_difference_in_changes_between_members_as_percent_of_their_mean_size": 27.1}}}, {"quantity": "log₁₀ K of binding, with no outer waters", "methods_and_checks": ["Single points in def2-TZVPD and SMD water, with any CCSD(T) in a local approximation (DLPNO) and near its basis limit, on B3LYP-D4's structures and vibrations of the lowest forms that a learned potential proposed, at 25 °C. Each species' form was chosen by ωB97M-V, allowing for outer waters, and so needn't be its lowest without them, or in another method. Against 553 binding constants that were measured, or follow from measured constants, ωB97M-V's values with no outer waters were 9.3 powers of ten off on average (185% of their mean size), with a mean error of +9.3. The other methods' average misses were: PBE0-D3(BJ) 10.0, r²SCAN-D4 10.1, LC-ωPBE-D3(BJ) 10.4, CCSD(T) 9.1 (on 188). Between like-charged cases that differ only in the ion or the ligand, the 2741 changes were off by 121% of their measured mean size, and 93% of the 1754 of a power of ten or more had the right sign. Within one oxidation state, the 2708 changes were off by 120% of their measured mean size, and 93% of the 1736 of a power of ten or more had the right sign. The check of ωB97M-V, whose marks were 2 powers of ten, 50% and 85%, was missed."], "members": [{"member": "Cr", "note": "[CrCl₅(H₂O)]²⁻ + Cl⁻ ⇌ [CrCl₆]³⁻ + H₂O.", "ωB97M-V": -4.3, "PBE0-D3(BJ)": -4.4, "r²SCAN-D4": -4.6, "LC-ωPBE-D3(BJ)": -4.4}, {"member": "Fe", "note": "[FeCl₅(H₂O)]²⁻ + Cl⁻ ⇌ [FeCl₆]³⁻ + H₂O.", "ωB97M-V": -4.5, "PBE0-D3(BJ)": -4.8, "r²SCAN-D4": -5.3, "LC-ωPBE-D3(BJ)": -4.9}, {"member": "Co", "note": "[CoCl₅(H₂O)]²⁻ + Cl⁻ ⇌ [CoCl₆]³⁻ + H₂O. For [CoCl₅(H₂O)]²⁻: Its closed shell is unstable: letting the spins polarise lowers PBE0's energy by 0.04 eV in a small basis, but the energies are the closed shell's. For [CoCl₆]³⁻: Its closed shell is unstable: letting the spins polarise lowers PBE0's energy by 0.06 eV in a small basis, but the energies are the closed shell's. Its record lists a doubt.", "ωB97M-V": -6.0, "PBE0-D3(BJ)": -6.2, "r²SCAN-D4": -6.3, "LC-ωPBE-D3(BJ)": -6.5}, {"member": "Ga", "note": "[GaCl₅]²⁻ + Cl⁻ ⇌ [GaCl₆]³⁻. Its record lists a doubt.", "ωB97M-V": -9.4, "PBE0-D3(BJ)": -10.4, "r²SCAN-D4": -9.5, "LC-ωPBE-D3(BJ)": -11.3}, {"member": "Rh", "note": "[RhCl₅(H₂O)]²⁻ + Cl⁻ ⇌ [RhCl₆]³⁻ + H₂O.", "ωB97M-V": -1.9, "PBE0-D3(BJ)": -1.9, "r²SCAN-D4": -2.0, "LC-ωPBE-D3(BJ)": -2.3}, {"member": "In", "note": "[InCl₅(H₂O)]²⁻ + Cl⁻ ⇌ [InCl₆]³⁻ + H₂O.", "ωB97M-V": -1.2, "PBE0-D3(BJ)": -1.2, "r²SCAN-D4": -1.3, "LC-ωPBE-D3(BJ)": -1.5}, {"member": "Ir", "note": "[IrCl₅(H₂O)]²⁻ + Cl⁻ ⇌ [IrCl₆]³⁻ + H₂O.", "ωB97M-V": -0.6, "PBE0-D3(BJ)": -0.6, "r²SCAN-D4": -0.8, "LC-ωPBE-D3(BJ)": -0.8}], "agreement": {"margin": 0.5, "all methods": {"on_each_member's_sign": {"agree": 7, "disagree": 0}, "on_each_pair's_order": {"agree": 19, "disagree": 0, "too_close_to_tell": 2}}, "PBE0-D3(BJ) against ωB97M-V": {"on_each_member's_sign": {"agree": 7, "disagree": 0}, "on_each_pair's_order": {"agree": 20, "disagree": 0, "too_close_to_tell": 1}, "mean_difference": -0.229, "mean_absolute_difference_as_percent_of_the_mean_size": 5.7, "mean_absolute_difference_in_changes_between_members_as_percent_of_their_mean_size": 9.8}, "r²SCAN-D4 against ωB97M-V": {"on_each_member's_sign": {"agree": 7, "disagree": 0}, "on_each_pair's_order": {"agree": 19, "disagree": 0, "too_close_to_tell": 2}, "mean_difference": -0.271, "mean_absolute_difference_as_percent_of_the_mean_size": 6.8, "mean_absolute_difference_in_changes_between_members_as_percent_of_their_mean_size": 7.0}, "LC-ωPBE-D3(BJ) against ωB97M-V": {"on_each_member's_sign": {"agree": 7, "disagree": 0}, "on_each_pair's_order": {"agree": 20, "disagree": 0, "too_close_to_tell": 1}, "mean_difference": -0.543, "mean_absolute_difference_as_percent_of_the_mean_size": 13.6, "mean_absolute_difference_in_changes_between_members_as_percent_of_their_mean_size": 15.8}}}, {"quantity": "the product's shortest bond from the centre to that ligand, in Å", "methods_and_checks": ["B3LYP-D4 in C-PCM water, with no outer waters. Each species' form was chosen by ωB97M-V, allowing for outer waters, and so needn't be its lowest without them, or in another method."], "members": [{"member": "Cr", "note": "In [CrCl₆]³⁻.", "B3LYP-D4": 2.421}, {"member": "Fe", "note": "In [FeCl₆]³⁻.", "B3LYP-D4": 2.458}, {"member": "Co", "note": "In [CoCl₆]³⁻. For [CoCl₆]³⁻: Its closed shell is unstable: letting the spins polarise lowers PBE0's energy by 0.06 eV in a small basis, but the energies are the closed shell's.", "B3LYP-D4": 2.334}, {"member": "Ga", "note": "In [GaCl₆]³⁻.", "B3LYP-D4": 2.441}, {"member": "Rh", "note": "In [RhCl₆]³⁻.", "B3LYP-D4": 2.415}, {"member": "In", "note": "In [InCl₆]³⁻.", "B3LYP-D4": 2.591}, {"member": "Ir", "note": "In [IrCl₆]³⁻.", "B3LYP-D4": 2.419}]}]}